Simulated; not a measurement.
{"formula": "NbNiZn", "space_group": "Pmma", "property": "optical response and colour of a metal", "method": {"name": "r²SCAN", "program": "dft", "known_error": "In our tests on 21 metals, its reflectance near 633 nm missed the measured one by 4 percentage points in the median, but by 19 to 28 in copper, TiN and AuAl₂, and in an earlier test by 38 in VN."}, "notes": ["The spectrum is that of independent particles, without local fields or spin–orbit coupling. The free electrons' damping isn't calculated, but taken as 0.1 eV. The transitions between bands are smeared by 0.1 eV, and their lifetimes, which would smooth peaks and dips, are left out.", "A reflectance is a flat surface's at normal incidence, and the colour is that of its mirror reflection in daylight. They and ε are means over polarisations. The film is free-standing and has that mean ε, and the sunlight is AM1.5G. The sphere is far smaller than the wavelength, and a value for a range is a mean over photon energy. The dip is the lowest clear local minimum from 390 to 750 nm, and its place is only rough.", "The lowest plasmon is taken as the first energy at which ε₁ rises through zero with an ε₂ under 2, or under 5 if that zero is sharp. The strongest peak of energy loss can lie far higher. Over 8 eV ε₁ often grazes zero, so the plasmon can be many eV wide, and another zero could have counted. Its energy hasn't been tested against measurement."], "structure": {"cell": {"a": 4.222, "b": 2.687, "c": 7.359}, "sites": [["Nb", "2e", 0.25, 0, 0.2167], ["Ni", "2f", 0.25, 0.5, 0.9105], ["Zn", "2f", 0.25, 0.5, 0.581]], "relaxed_in": "r²SCAN", "starting_structure": "a calculated one from the Alexandria database"}, "values": {"unscreened_plasma_energy_of_free_electrons_eV": 4.23, "least_unscreened_plasma_energy_over_polarisations_eV": 1.89, "polarisation_of_plasmon_and_onset": "along b", "lowest_plasmon_eV": 15.75, "interband_onset_eV": null, "reflectance_percent": {"450 nm": 62, "550 nm": 59, "633 nm": 59, "650 nm": 59}, "permittivity_at_633_nm": {"ε1": 2.9, "ε2": 31}, "dip_in_reflectance": {"wavelength_nm": 520, "reflectance_percent": 58}, "interband_ε2": {"0.5 eV": 43, "0.75 eV": 43, "1 eV": 42, "1.25 eV": 35, "1.5 eV": 35, "2 eV": 31, "3 eV": 20, "5 eV": 11}, "colour_CIELAB": {"L*": 81, "a*": 2, "b*": -2, "C*": 3}, "sunlight_absorbed_by_an_opaque_piece_percent": 39, "daylight_through_a_10_nm_film_percent": 15, "width_of_hyperbolic_range_eV": 0.0, "absorption_of_a_small_sphere_in_water_um2_per_um3": {"400 to 700 nm": 9.7, "700 to 1350 nm": 3.4}, "mean_interband_ε2_from_800_to_2500_nm": 40}, "ground_state": {"method": "r²SCAN", "program": "dft", "energy_above_hull_meV_per_atom": 46, "magnetic_order": "none"}, "notes_on_the_results": {"notes": ["The free electrons' plasma energy is 4.23 eV (3.3 along a, 6.3 along b and 1.9 along c). The plasmon is given for light polarised along b, where the crystal conducts best. That polarisation's ε₁ first rises through zero at 4.12 eV, but with an ε₂ of 13 that is too damped to count as a plasmon. The lowest zero that is sharp, or has little loss, is the plasmon at 15.75 eV.", "For light polarised along b, the ε₂ of the transitions between bands is already over 1 at 0.3 eV, the lowest energy that is looked at, so no onset is given. A clear window, in which it stays under 1 just above the plasmon, is looked for only where the plasmon lies under 5 eV.", "At 633 nm, by axis, ε is 3.3 + 28i along a, −6.5 + 39i along b and 12 + 27i along c. Depending on the polarisation, it reflects 57% along a, 67% along b and 54% along c, a contrast of 12 points by the unrounded values.", "The absorption of a small sphere of it in water has no strong, clear peak between 0.5 and 5 eV, but rises to 50 μm² per μm³ by 5 eV. The sphere's plasmon needs ε₁ near −3.5 and a small ε₂.", "From 0.3 eV, the lowest energy that is looked at, to 2.65 eV, ε₁ is negative for one polarisation and positive for another, and that is the widest of several such stretches. But to count as hyperbolic it has to be larger in size than ε₂ in both, and no such range is 0.05 eV wide. Within that stretch it comes nearest at 0.42 eV, where ε is −10 + 59i along a, −162 + 101i along b and 37 + 46i along c."]}, "run_times": {"this_property": ["r²SCAN single point with independent-particle optics (6 atoms, 640 k-points, 160-point k-mesh for the optics, 91 bands, k·p interpolation between the k-points): 83 s on 4 vCPUs (Intel Xeon)."]}}